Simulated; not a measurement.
{"formula": "Sc2Br2Cl", "space_group": "C2/m", "property": "effective masses", "method": {"name": "r²SCAN+rVV10 without spin–orbit coupling or phonons, as the bare bands' conductivity masses, averaged over each edge's carriers at 300 K", "program": "The DFT code and BoltzTraP2 26.3.1", "known_error": "We have no test on bands as narrow as its holes', whose masses depend strongly on the functional, and whose real carriers often hop as small polarons, while in our tests the electrons' masses of 12 semiconductors were 8% off HSE06's."}, "notes": ["A carrier's mass is the harmonic mean over directions.", "The distance to the next band is the least at one k-point, among the states within 0.1 eV of the edge.", "A density-of-states mass gives the effective density of states at 300 K, and can lie under the conductivity mass where a band isn't parabolic.", "Coordinates of k are in the reciprocal axes of the conventional cell."], "caution": "The crystal's structure or ground state is in some doubt; see the notes after the results.", "values": {"electron_mass_mₑ": 2.7, "electron_masses_by_direction_mₑ": {"along b": 1.6, "at 15° from c": 3.7, "at 15° from the normal to the bc plane": 5.3}, "electron_density_of_states_mass_mₑ": 3.8, "effective_density_of_conduction_states_at_300_K_per_cm3": 1.9e+20, "conduction_bottom_at": "near k = (0.04, 0.45, −0.49)", "distance_to_the_next_conduction_band_eV": 0.06, "hole_mass_mₑ": 5.8, "hole_masses_by_direction_mₑ": {"at 18° from [101]": 5.2, "along b": 5.5, "at 8° from [10−1]": 7.0}, "hole_density_of_states_mass_mₑ": 3.9, "effective_density_of_valence_states_at_300_K_per_cm3": 2e+20, "valence_top_at": "Γ", "distance_to_the_next_valence_band_eV": 0.16}, "structure": {"cell": {"a": 15.451, "b": 3.609, "c": 9.817, "beta": 102.91}, "sites": [["Sc", "4i", 0.0717, 0, 0.2361], ["Sc", "4i", 0.4118, 0, 0.0397], ["Br", "4i", 0.0968, 0, 0.7506], ["Br", "4i", 0.3637, 0, 0.5714], ["Cl", "4i", 0.1942, 0, 0.1066]], "relaxed_in": "r²SCAN+rVV10", "starting_structure": "a calculated one from the Open Quantum Materials Database"}, "ground_state": {"method": "r²SCAN+rVV10", "program": "dft", "energy_above_hull_meV_per_atom": 2, "magnetic_order": "none"}, "notes_on_the_results": {"notes": ["The remaining notes are on the crystal's structure and ground state.", "At its size, the gap in r²SCAN+rVV10 is typically 20 to 40% too narrow, by our tests, and can be under half the real one."]}, "run_times": {"this_property": ["r²SCAN+rVV10 single point with band energies, 5 runs (10 atoms, 108 k-points): from 8 s (bands at 51 k-points) to 20 s (bands at 320 k-points) on 16 vCPUs (Intel Xeon), summing to 75 s.", "r²SCAN+rVV10 single point with band energies (10 atoms, 108 k-points, bands at 1 k-point): 17 s on 4 vCPUs (Intel Xeon).", "BoltzTraP2, band interpolation and Boltzmann transport (10 atoms, 6 bands, 366 irreducible k-points): 8 s on 4 vCPUs (AMD EPYC).", "Together these used 22 vCPU-minutes."]}}